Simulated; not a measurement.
{"formula": "FeSi64", "space_group": "P-43m", "property": "band gap", "method": {"name": "HSE06, without phonons or spin–orbit coupling", "program": "dft", "known_error": "In our tests on 44 magnetic insulators of 3d metals, HSE06 missed the measured gap, mostly an edge of absorption, by 0.7 eV on average, and was usually too wide."}, "notes": ["HSE06 can open a false gap in a magnetic chalcogenide, pnictide or intermetallic compound of V, Cr, Fe, Co or Ni that is really a metal, or make a real gap far too wide: in one of our tests three times the measured one.", "The remaining notes are on the crystal's structure and ground state.", "r²SCAN puts the magnetic metals Cr, Fe and Co too low in energy beside many of their compounds, so one that has been made can seem unstable, most of all where that element is among its competing phases.", "r²SCAN can choose the wrong magnetic order, or give one to a crystal that really has none."], "values": {"band_gap_eV": 0.83, "gap_type": null, "least_direct_gap_eV": null}, "structure": {"cell": {"a": 10.889}, "sites": [["Fe", "1a", 0, 0, 0], ["Si", "4e", 0.1267, 0.1267, 0.1267], ["Si", "4e", 0.2511, 0.2511, 0.2511], ["Si", "4e", 0.6249, 0.6249, 0.6249], ["Si", "4e", 0.7498, 0.7498, 0.7498], ["Si", "6f", 0.2505, 0, 0], ["Si", "6g", 0.25, 0.5, 0.5], ["Si", "12h", 0.2496, 0.5, 0], ["Si", "12i", 0.1252, 0.1252, 0.6255], ["Si", "12i", 0.3752, 0.3752, 0.1245]], "relaxed_in": "r²SCAN", "starting_structure": "a calculated one from the Open Quantum Materials Database"}, "ground_state": {"method": "r²SCAN", "program": "dft", "energy_above_hull_meV_per_atom": 37, "band_gap_eV": 0.49, "magnetic_order": "antiferromagnetic"}, "notes_on_the_results": {"notes": ["Whether the gap is direct is left open, since the calculated cell, of 130 atoms, is nearly 64 copies of a smaller one, whose bands it folds together."]}, "run_times": {"this_property": ["HSE06 single point with band energies (130 atoms, 2 k-points, bands at 3 k-points, spin-polarised): 3.8 min on 32 vCPUs (AMD EPYC).", "HSE06 single point (130 atoms, 2 k-points, spin-polarised): 53 min on 32 vCPUs (AMD EPYC).", "Together these used 30 vCPU-hours."]}}